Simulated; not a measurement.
{"formula": "KAgCrBr6", "space_group": "P312", "property": "plasma frequency and Fermi velocity", "method": {"name": "r²SCAN+U+rVV10 (U = 1 eV on Cr)", "program": "The DFT code and BoltzTraP2 26.3.1", "known_error": "In our tests on 28 metals, its plasma frequencies missed the measured ones by 13% in the median and were mostly too high, most of all in the magnets Fe and FeSn, at 1.7 and 2.6 times the measured."}, "notes": ["BoltzTraP2 interpolated the bands from 280 irreducible k-points. The sums over the Fermi surface are at 300 K, without spin–orbit coupling. The plasma frequency is Drude's, unscreened. All electrons are taken to have one mean free path λ, which isn't calculated. Correlations that make electrons heavier are left out.", "These figures depend on the U, and this method can leave a real Mott insulator metallic.", "These are the figures of the magnetic order that is given, and can change much with that order.", "The remaining notes are on the crystal's structure and ground state.", "r²SCAN+U+rVV10 can choose the wrong magnetic order, or give one to a crystal that really has none."], "caution": "The crystal's structure or ground state is in some doubt; see the notes after the results.", "values": {"plasma_frequency_eV": 0.55, "rms_fermi_velocity_1e5_m_per_s": 0.63, "resistivity_times_mean_free_path_1e-16_ohm_m2": 111, "lowest_plasma_frequency_eV": 0.5, "highest_plasma_frequency_eV": 0.58, "resistivity_times_mean_free_path_along_best_axis_1e-16_ohm_m2": 110, "resistivity_times_mean_free_path_along_worst_axis_1e-16_ohm_m2": 115, "spin_polarisation_of_current_percent": 100}, "structure": {"cell": {"a": 6.847, "c": 6.838}, "sites": [["K", "1a", 0, 0, 0], ["Ag", "1d", "1/3", "2/3", 0.5], ["Cr", "1f", "2/3", "1/3", 0.5], ["Br", "6l", 0.3843, 0.0244, 0.7171]], "relaxed_in": "r²SCAN+U+rVV10 (U = 1 eV on Cr)", "starting_structure": "a calculated one from the Alexandria database"}, "ground_state": {"method": "r²SCAN+U+rVV10", "program": "dft", "energy_above_hull_meV_per_atom": 81, "magnetic_order": "ferrimagnetic"}, "notes_on_the_results": {"notes": ["The plasma frequency is 0.58 eV in the ab plane and 0.50 along c, with a root mean square of 0.55.", "The resistivity times λ is 110 × 10⁻¹⁶ Ω m² in the ab plane and 115 along c, with a harmonic mean of 111.", "The mean plasma frequency is 0.55 eV for the majority spin and 0.00 eV for the minority spin, which add in squares. In these sums the two spins have 0.92 and 0.00 states per eV and atom. With one relaxation time, the current's spin polarisation is 100%, in favour of the majority spin.", "The remaining notes are on the crystal's structure and ground state.", "The crystal comes out as a metal with its U, which suits insulators: a U favours moments, and an order of charges or orbitals that would open a gap can be missed."]}, "run_times": {"this_property": ["r²SCAN+U+rVV10 single point with band energies, 5 runs (9 atoms, 8×8×8 k-mesh, spin-polarised): from 15 s (bands at 116 k-points) to 66 s (bands at 320 k-points) on 16 vCPUs, summing to 3.5 min.", "BoltzTraP2, band interpolation and Boltzmann transport, 3 runs (9 atoms, 4 bands): from 3 s (44 irreducible k-points) to 4 s (280 irreducible k-points) on 4 vCPUs (AMD EPYC), summing to 10 s.", "Together these used 57 vCPU-minutes."]}}